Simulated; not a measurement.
{"formula": "ScAlCO", "space_group": "P6_3mc", "property": "spin–orbit splittings at the band edges", "method": {"name": "r²SCAN with spin–orbit coupling", "program": "dft", "known_error": "In our tests on 11 semiconductors with no atom heavier than tellurium, r²SCAN's split-off energies were typically 5% under the measured ones (in Carrier and Wei, arXiv:cond-mat/0403409), while its gaps are usually too narrow, and its spin splittings have had only one test against measurement (Sakano et al., arXiv:1205.3005)."}, "notes": ["The bands, and so the gap, were made self-consistent with spin–orbit coupling, with no atom moved.", "The remaining notes are on the crystal's structure and ground state.", "The gap in r²SCAN is typically 20 to 30% too narrow, by our tests."], "structure": {"cell": {"a": 3.244, "c": 10.176}, "sites": [["Sc", "2b", "1/3", "2/3", 0], ["Al", "2a", 0, 0, 0.2167], ["C", "2b", "1/3", "2/3", 0.6381], ["O", "2a", 0, 0, 0.3932]], "relaxed_in": "r²SCAN", "starting_structure": "a calculated one from the Materials Project"}, "values": {"r²SCAN_gap_without_the_coupling_eV": 1.51, "r²SCAN_gap_with_the_coupling_eV": 1.5, "valence_top_at": "Γ", "conduction_bottom_at": "M", "valence_spin_splitting_meV": 0, "valence_spin_splitting_coefficient_α_eV_Å": "under 0.05", "conduction_spin_splitting_meV": 0, "conduction_spin_splitting_coefficient_α_eV_Å": "under 0.05"}, "ground_state": {"method": "r²SCAN", "program": "dft", "energy_above_hull_meV_per_atom": 0, "magnetic_order": "none"}, "notes_on_the_results": {"notes": ["Without the coupling, neither edge is a threefold level that lies clear of the other bands, so no split-off energy is given.", "Spins at the valence edge: the band's two branches lie within 1 meV of each other. Near Γ they have no splitting that is linear in k, or one with a coefficient under 0.05 eV Å.", "Spins at the conduction edge: the band's two branches lie within 1 meV of each other. Near M they have no splitting that is linear in k, or one with a coefficient under 0.05 eV Å."]}, "run_times": {"this_property": ["r²SCAN+SOC single point with band energies (8 atoms, 147 k-points, with a search for the band edges): 11 s on 16 vCPUs (AMD EPYC)."]}}